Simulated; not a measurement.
{"formula": "MnFePd4Ga2", "space_group": "P4/mmm", "property": "magnetocrystalline anisotropy and orbital moments", "method": {"name": "r²SCAN with spin–orbit coupling, in the projected form, by second variation, summed by tetrahedra", "program": "dft", "known_error": "On 20 ferromagnetic metals in our tests, given their measured structures and orders, it had the measured easy direction for 16 and the anisotropy constant within a factor of two for 10, but another order can reverse its sign. r²SCAN has no unique form for spins that can tilt. On 60 random magnets with small cells, in the DFT code but with smearing, older PAW data and coarser k-meshes, the spin–orbit part in its multicollinear form, which we trust less, differed from the projected form's by a median of 21%, and had the other sign for 6. In the projected form, second variation came within 10% of self-consistent runs for 56 of the 58 of those that had both."}, "notes": ["The anisotropy field is 2K/M, the magnetic hardness is √(K/μ₀M²), and the bound on the energy product is for a coercivity as large as that field.", "The anisotropy is for 0 K, and includes the dipolar energy. We haven't tested the orbital moments against measurements.", "An element's sites are numbered as they come in the structure.", "The remaining notes are on the crystal's structure and ground state.", "r²SCAN puts the magnetic metals Cr, Fe and Co too low in energy beside many of their compounds, so one that has been made can seem unstable, most of all where that element is among its competing phases.", "r²SCAN can give a metal moments that are too large, or that the real one lacks, and can choose the wrong order."], "values": {"anisotropy_constant_MJ_per_m3": 0.15, "anisotropy_energy_meV_per_magnetic_atom": 0.053, "easy_axis": "c", "direction_is_clear_of_the_k_point_error": true, "anisotropy_field_T": 0.46, "magnetic_hardness_parameter": 0.54, "bound_on_the_energy_product_kJ_per_m3": 128, "spin_magnetisation_T": 0.8, "orbital_moments_μB": {"spins along c": {"Mn": 0.014, "Fe": 0.052, "Pd": 0.013}, "spins along a": {"Mn": 0.014, "Fe": 0.047, "Pd": 0.014}}}, "structure": {"cell": {"a": 4.394, "c": 5.963}, "sites": [["Mn", "1a", 0, 0, 0], ["Fe", "1d", 0.5, 0.5, 0.5], ["Pd", "4i", 0, 0.5, 0.2569], ["Ga", "1b", 0, 0, 0.5], ["Ga", "1c", 0.5, 0.5, 0]], "relaxed_in": "r²SCAN", "starting_structure": "a calculated one from the Open Quantum Materials Database"}, "ground_state": {"method": "r²SCAN", "program": "dft", "energy_above_hull_meV_per_atom": 59, "magnetic_order": "ferromagnetic"}, "notes_on_the_results": {"notes": ["Spin–orbit coupling is added to the collinear state by second variation. In r²SCAN the spin moments within atomic spheres are Mn 4.13, Fe 3.29, Pd 0.14, Ga2 −0.05 μB. The magnetic atoms are taken to be those of Mn and Fe.", "The easy axis is c. Spins at right angles to it, along a, cost 0.053 meV per magnetic atom more, so K = 0.147 MJ/m³, to within about 0.028 from the k-points and how they are summed.", "In meV per magnetic atom, the energy along a less that along c is made of +0.058 from spin–orbit coupling in second variation with smearing, −0.004 from removing the smearing and −0.002 from the dipolar fields between the atoms (without a sample's shape). Half the change in each element's spin–orbit energy is Mn −0.012, Fe +0.069, Pd −0.009, Ga +0.010. That splits what two elements cause together equally between them, and would add up to the first part if second order were exact.", "Orbital moments are means over a site's atoms, projected on orthogonalised (Löwdin) atomic orbitals, in second variation, and positive where parallel to the atom's spin.", "The dipolar part is summed over the spin density of the run without spin–orbit coupling. It leaves out each atom's field on itself, taking an atom to be all the points that lie nearest to it.", "In its projected form, r²SCAN sees the spin density only along the direction that is being tested, so a tilt of the spins away from that direction has no exchange field.", "The finest k-mesh has 3,456 points. The directions' energies are summed on it by tetrahedra, which have no smearing but converge more slowly with the k-mesh. The density, the spin and orbital moments and the elements' shares have a Gaussian smearing of 0.1 eV. The PAW data and the cutoff, of 561 eV, are the defaults of the DFT code."]}, "run_times": {"this_property": ["r²SCAN single point (8 atoms, 432 k-points, spin-polarised): 26 s on 4 vCPUs (Intel Xeon).", "NumPy and SciPy, dipolar sum over the spin density: 5 s on 4 vCPUs (Intel Xeon).", "r²SCAN single point with force-theorem magnetic anisotropy, continued from the converged state (8 atoms, 432 k-points, 3,456-point k-mesh for the non-self-consistent bands, spin-polarised): 3.3 min on 4 vCPUs (Intel Xeon).", "Together these used 15 vCPU-minutes."]}}